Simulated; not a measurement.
{"step": "MoOCl4* → MoOCl3* + Cl*", "covered_by": "O*, 6 in the cell, or 5.3 a nm²", "face": "Mo(110)", "about": "Part of a network of reactions for the thermal atomic layer deposition of Mo on itself. The slab was cut from the crystal at rev-vdW-DF2's lattice (a = 3.149 Å), and is 6.7 Å thick, with its lowest 50% of atoms held. In rev-vdW-DF2's tests of this slab with Cl, CO and an adatom, a finer k-mesh than the energies' moved an energy of adsorption by up to 0.03 eV (1.5%), a wider cell (where the site was the same) by 0.02 eV (0.8%), and more held layers by 0.02 eV (0.9%), where the percentages are of those energies' mean size. ", "method": "Plane-wave PAW DFT in our DFT code. rev-vdW-DF2 made the structures and vibrations, from starts that learned potentials proposed, and r²SCAN+rVV10, optB88-vdW and RPBE are single points on those structures. optB88-vdW is close kin to rev-vdW-DF2, so their agreement shows little. RPBE has no dispersion, so it binds large fragments too weakly, to the slab and to each other. A star marks what is adsorbed. Energies are electronic, with no zero-point energy unless they say so. PET-MAD ran with D3 dispersion. The slab is Mo64, with its lowest 32 atoms held, in a cell of 1.12 nm² by 25 Å, with a dipole correction. Its k-mesh is 2×2 shifted for structures and 3×3 for energies, which are extrapolated from a Gaussian smearing of 0.2 eV. Each energy had a search for lower electronic states. rev-vdW-DF2's also tested for a magnet, and the other methods have spin only where it found one. In a bond or a structure the slab's atoms are marked (s) and the layer's (l), and z is from the slab's highest atom under the layer alone. Atoms count as bonded within 1.22 times the sum of their covalent radii plus 0.1 Å, and hollows of different stacking aren't told apart. Wavenumbers are with the slab held still, so by the reduced mass the stretch of a bond to one of its atoms is too low, by up to about half where that atom is much the lighter. The layer is held still too, so the stretch of a heavy atom's bond to one of its light atoms can be several times too low. The layer's copies are spectators, and whatever the equation names is added to them. Every structure has that same count, which stay whole on the slab but are arranged anew, and its energy is taken against the layer alone, as its own search arranged it, which needn't be the lowest way. What is added can squeeze the spectators into the rest of a small cell, which can cost more than on a wide face at this coverage. Only a metal atom that is added, bare or in a complex, may bond to spectators, and not if one of its ligands is their like. Any other bond to one counts as another species, and so as another step. Whether such a layer would form, or last at a process's temperature, isn't tested here. Each reactant and product is at its lowest found, in a cell of its own with the whole layer. But MoOCl4* was sought by landing the free molecule, so a lower form may lie behind a barrier. A path may pass through such a form, and the values still count from the given one.", "the_layer_alone_in_rev-vdW-DF2": {"copies_by_their_bonds": {"O to 3 Mo": 6}}, "search": "The learned potential PET-MAD began 18 scans and 40 guesses with the bonds half made, tried tops in 80 further arrangements of the spectators, and refined the lowest. DFT tried 2 of its lowest paths, and a lower one may exist. Moves between sites, of the spectators too, are taken to be faster than the step.", "known_errors": ["Against 15 barriers of small molecules on Ru, Rh, Ir and NiAl, derived from measurements (three are those of functionals that match molecular beams, one of them RPBE), the mean absolute error was 0.41 eV (46% of the mean size) in rev-vdW-DF2, 0.50 (55%) in r²SCAN+rVV10, 0.35 (39%) in optB88-vdW and 0.16 (18%) in RPBE. On average rev-vdW-DF2 put the 7 from the gas 0.56 eV (77%) too low, the 5 splittings on the surface 0.29 eV (31%) too low and the 3 recombinations 0.28 eV (22%) too high. In rev-vdW-DF2, 29 differences between them of over 0.2 eV (0.87 on average) were 58% off, and 86% had the right sign. So rev-vdW-DF2 missed our pass mark (0.2 eV and 25%, with differences under 50% off and 85% right in sign). RPBE met it. Trends between faces are barely tested. No measured case had a halogen, a precursor or a large ligand, or was on Mo or a silicide.", "In all 26 whole reactions that were checked against tabulated enthalpies (of metal halides, carbonyls and RuO₄), all four methods put the way from the gaseous precursor to the film too far uphill, by a mean 1.6 to 1.9 eV a molecule (47% to 57% of the mean size). Their spread doesn't show this error, and how it's shared among the steps is unknown.", "That check is of clean faces. Among spectators only two values were checked, water's binding among O on Ru and CO's barrier to burning among O on Rh (with 0.44 of a layer, against the measured 0.5), and the mean absolute error was 0.18 eV (20% of the mean size) in rev-vdW-DF2, 0.33 (37%) in r²SCAN+rVV10, 0.18 (21%) in optB88-vdW and 0.27 (30%) in RPBE. These are too few for a pass.", "A lower arrangement may exist. A fragment that is no step's reactant has seldom had such a start.", "Of 161 random states and tops on covered faces, a search twice as long from another seed found one lower by over 0.1 eV for 29 (18%), by 1.12 eV at most, and only a higher one for 25. It found one for 1 of the 2 that had none.", "In 14 random cases with no spin in the narrower cells, VASP's r²SCAN+rVV10 gave the saddles' heights over their two ends within 0.008 eV of this program's on average (1.0% of their mean size), and 0.04 eV at worst."], "outcome": "The top is a saddle that was converged on DFT's forces, with a negative curvature along its mode. DFT relaxations from its two sides gave the structures before and after it. Those could stop at 0.05 eV/Å, so either may be a shelf and no true minimum.", "top_above_the_reactants_eV": {"covered": {"rev-vdW-DF2": 0.02, "r²SCAN+rVV10": 0.02, "optB88-vdW": 0.01, "RPBE": -0.01, "range": "0.03 eV, of values near zero (0.01 eV without RPBE)"}, "clean": {"rev-vdW-DF2": 0.0, "r²SCAN+rVV10": 0.0, "optB88-vdW": 0.0, "RPBE": 0.0}}, "top_above_the_free_molecule_eV": {"covered": {"rev-vdW-DF2": -4.95, "r²SCAN+rVV10": -5.65, "optB88-vdW": -4.81, "RPBE": -2.56, "range": "3.09 eV, 69% of their mean size (0.84 eV without RPBE)", "signs": "agree"}, "clean": {"rev-vdW-DF2": -6.07, "r²SCAN+rVV10": -6.8, "optB88-vdW": -5.98, "RPBE": -3.89}}, "top_above_the_products_eV": {"covered": {"rev-vdW-DF2": 0.89, "r²SCAN+rVV10": 0.95, "optB88-vdW": 0.89, "RPBE": 0.76, "range": "0.19 eV, 22% of their mean size (0.06 eV without RPBE)"}, "clean": {"rev-vdW-DF2": 1.06, "r²SCAN+rVV10": 1.1, "optB88-vdW": 1.06, "RPBE": 0.88}}, "reaction_energy_eV": {"covered": {"rev-vdW-DF2": -0.87, "r²SCAN+rVV10": -0.93, "optB88-vdW": -0.88, "RPBE": -0.77, "range": "0.16 eV, 19% of their mean size (0.06 eV without RPBE)", "signs": "agree"}, "clean": {"rev-vdW-DF2": -1.06, "r²SCAN+rVV10": -1.11, "optB88-vdW": -1.06, "RPBE": -0.89}}, "rise_of_the_top_from_the_clean_face_eV": {"rev-vdW-DF2": 1.13, "r²SCAN+rVV10": 1.15, "optB88-vdW": 1.17, "RPBE": 1.33, "range": "0.20 eV, 17% of their mean size (0.04 eV without RPBE)", "signs": "agree"}, "rates": {"about": "By transition-state theory, at kT/h over the highest in free energy of the top and the two sides, with no tunnelling, diffusion or count of equivalent paths. Where two fragments meet, a constant is per site, and is to be multiplied by both coverages. The adsorbate's atoms vibrate harmonically on a rigid slab, with imaginary modes and those under 50 cm⁻¹ raised to that, which understates the entropy of what is loosely bound. They leave out the layer's own vibrations and the entropy of its arrangements.", "°C": [200, 300, 400], "forward": {"rev-vdW-DF2_zero_point_change_to_the_top_eV": 0.0, "rev-vdW-DF2_prefactor_over_the_top_at_300_°C_per_s": "2.1e+12", "log10_rate_constant_per_s": {"rev-vdW-DF2": [12.2, 12.2, 12.2], "r²SCAN+rVV10": [12.1, 12.2, 12.2], "optB88-vdW": [12.2, 12.3, 12.3], "RPBE": [12.4, 12.4, 12.4], "range": [0.3, 0.2, 0.2], "range_without_RPBE": [0.1, 0.1, 0.1]}}, "backward": {"rev-vdW-DF2_zero_point_change_to_the_top_eV": -0.02, "rev-vdW-DF2_prefactor_over_the_top_at_300_°C_per_s": "9.7e+12", "log10_rate_constant_per_s": {"rev-vdW-DF2": [3.7, 5.4, 6.5], "r²SCAN+rVV10": [3.1, 4.8, 6.1], "optB88-vdW": [3.7, 5.4, 6.5], "RPBE": [5.0, 6.5, 7.4], "range": [1.9, 1.7, 1.3], "range_without_RPBE": [0.6, 0.6, 0.4]}}, "from_the_gas": {"about": "Of an ideal gas that is trapped at every collision, and then either leaves or takes this step, on 15 sites a nm². It assumes a free way to where the path begins, which may be a ready hole in the layer, so the real chance may be orders of magnitude lower.", "collisions_per_site_and_s_at_10_Pa": [5100.0, 4600.0, 4300.0], "log10_chance_per_collision_if_the_way_in_is_free": {"rev-vdW-DF2": [0.0, 0.0, 0.0], "r²SCAN+rVV10": [0.0, 0.0, 0.0], "optB88-vdW": [0.0, 0.0, 0.0], "RPBE": [0.0, 0.0, 0.0], "range": [0.0, 0.0, 0.0], "range_without_RPBE": [0.0, 0.0, 0.0]}}}, "in_rev-vdW-DF2": {"apart": {"MoOCl4*": "Mo to 4 Mo; Cl to 3 Mo; Cl to 2 Mo (×2); O to 3 Mo", "MoOCl3*": "Mo to 4 Mo; Cl to 2 Mo (×2); Cl to 1 Mo; O to 3 Mo", "Cl*": "Cl to 3 Mo"}, "along_the_path": {"before": {"eV_against_the_top_on_the_structures_mesh": -0.01, "parting_Mo1–Cl4_Å": 2.64, "bonded": "Mo to 4 Mo; Cl to 3 Mo; Cl to 2 Mo (×2); O to 3 Mo"}, "top": {"eV_against_the_top_on_the_structures_mesh": 0.0, "parting_Mo1–Cl4_Å": 2.85, "bonded": "Mo to 4 Mo; Cl to 3 Mo; Cl to 2 Mo (×2); O to 3 Mo"}, "after": {"eV_against_the_top_on_the_structures_mesh": -0.39, "parting_Mo1–Cl4_Å": 3.61, "bonded": "Mo to 4 Mo; Cl to 2 Mo (×2); Cl to 3 Mo; O to 3 Mo"}}, "at_the_top": {"bonds_to_the_slab_Å": {"Mo1–Mo(s)": [2.59, 2.65, 2.66, 3.35], "Cl2–Mo(s)": [2.59, 2.6, 2.8], "Cl3–Mo(s)": [2.59, 2.79], "Cl4–Mo(s)": [2.51, 2.55], "O6–Mo(s)": [2.14, 2.15, 2.15]}, "own_bonds_Å": {"Mo1–Cl2": 2.67, "Mo1–Cl3": 2.46, "Mo1–Cl4": 2.85, "Mo1–Cl5": 2.34, "Mo1–O6": 2.08}, "bader_charge_e": -2.08, "bader_charges_e": {"Mo1": 1.09, "Cl2": -0.52, "Cl3": -0.5, "Cl4": -0.54, "Cl5": -0.52, "O6": -1.09}, "work_function_eV": {"the_layer_alone": 5.03, "with_it": 5.81}, "wavenumbers_cm-1": "24i 62 67 77 89 125 141 160 164 175 193 232 251 272 335 352 415 439", "to_the_nearest_spectators_Å": ["Cl2–O(l) 3.01", "Cl4–O(l) 3.21", "Cl3–O(l) 3.27"], "structure_Å": "Mo1 0.00 0.00 1.93; Cl2 -2.66 0.10 2.02; Cl3 2.40 0.47 2.20; Cl4 -0.16 -2.84 2.13; Cl5 -0.24 -0.07 4.26; O6 -0.03 1.97 1.25; Mo(s) -0.52 -1.61 -0.03; Mo(s) -1.43 1.01 -0.07; Mo(s) 2.15 -1.52 -0.13; Mo(s) 1.36 1.04 -0.10; Mo(s) -3.18 -1.70 -0.07; Mo(s) -4.07 0.96 0.01; Mo(s) 4.00 1.06 0.00; Mo(s) 0.38 -4.12 -0.01; Mo(s) 0.49 3.59 -0.04; O(l) -5.54 0.13 1.16; O(l) 1.81 -5.17 1.13; O(l) 4.50 2.74 1.12"}}, "notes": ["On the clean face, the saddle's mode hardly changes the reacting Mo–Cl distance, so it's mainly another motion, such as a turn, a slide or an approach to the slab."], "doubts": ["The barrier to getting through the layer from the gas has no estimate here, and may be what limits this step.", "Some of these results are doubtful; see the notes after them."], "notes_on_the_results": {"doubts": ["In rev-vdW-DF2 3 of 7 starts of MoOCl4* didn't stay as they were. The lowest of those became MoOCl3* + Cl*, 0.26 eV below the given state, which may be short-lived.", "On PET-MAD 22 of 56 starts of MoOCl4* broke up, so it may split where it reaches the slab, as most of those starts put it in a ready hole in the layer. Its state is only the lowest that stayed whole.", "In rev-vdW-DF2 2 of 4 starts of MoOCl4* on the clean face didn't stay as they were. The lowest of those became MoOCl2* + 2 Cl*, 1.17 eV below the given state, which may be short-lived.", "On PET-MAD 63 of 64 starts of MoOCl4* on the clean face broke up, so it may split as it lands. Its state is only the lowest that stayed whole.", "On PET-MAD 15 of 56 starts of MoOCl3* broke up, so it may split where it reaches the slab, as most of those starts put it in a ready hole in the layer. Its state is only the lowest that stayed whole.", "In rev-vdW-DF2 1 of 5 starts of MoOCl3* on the clean face didn't stay as they were. The lowest of those became MoOCl2* + Cl*, 0.23 eV below the given state, which may be short-lived.", "On PET-MAD 60 of 64 starts of MoOCl3* on the clean face broke up, so it may split as it lands. Its state is only the lowest that stayed whole."]}, "run_times": ["a search for a fragment's layers with the learned potential PET-MAD (89 atoms): 1,288 s on 16 vCPUs (AMD EPYC).", "anneals by molecular dynamics, and relaxations with a learned potential, and not DFT (70 atoms): 113 s on one shared H100.", "relaxations with a learned potential, and not DFT (70 atoms): 1 s on one shared H100.", "rev-vdW-DF2 relaxation of a slab in our DFT code, 5 runs (70 atoms): 38 to 63 s each on 16 vCPUs (AMD EPYC).", "rev-vdW-DF2 single point on a slab in our DFT code, with a search for lower electronic states, 4 runs (70 to 76 atoms): 22 to 1,357 s each on 16 vCPUs (AMD EPYC, Intel Xeon).", "a search for a fragment's poses with the learned potential PET-MAD (70 atoms): 375 s on 16 vCPUs (AMD EPYC).", "a search for a step's saddles with the learned potential PET-MAD, 2 runs (70 to 76 atoms): 539 to 902 s each on 16 vCPUs (AMD EPYC, Intel Xeon).", "a search for a fragment's poses among spectators with the learned potential PET-MAD (76 atoms): 457 s on 16 vCPUs (AMD EPYC).", "rev-vdW-DF2 search for a saddle and its ends in our DFT code, with the learned potential PET-MAD choosing the steps (76 atoms): 691 s on 16 vCPUs (AMD EPYC).", "r²SCAN+rVV10 single point on a slab in our DFT code, with a search for lower electronic states, 2 runs (70 to 76 atoms): 267 to 493 s each on 16 vCPUs (Intel Xeon).", "optB88-vdW single point on a slab in our DFT code, with a search for lower electronic states, 2 runs (70 to 76 atoms): 43 to 79 s each on 16 vCPUs (AMD EPYC, Intel Xeon).", "RPBE single point on a slab in our DFT code, with a search for lower electronic states, 2 runs (70 to 76 atoms): 40 to 106 s each on 16 vCPUs (AMD EPYC, Intel Xeon).", "rev-vdW-DF2 force constants of an adsorbate by finite differences in our DFT code (76 atoms): 642 s on 16 vCPUs (AMD EPYC)."]}